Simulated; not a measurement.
{"formula": "Ag3PO4", "space_group": "P-43n", "property": "relaxed structure and ground state", "method": {"name": "PBE+D3", "program": "dft", "in_general": "The crystal is relaxed with density functional theory in a plane-wave PAW code, using PBE+D3, with spin. That is PBE, a GGA functional, with the D3(BJ) correction for dispersion forces. DFT starts from a learned potential's guess (PET-MAD or PET-OMat) where that lies near the starting structure, and from the starting structure too where the guess goes far. A few collinear magnetic orders are tried wherever a moment survives, and the relaxation keeps the starting symmetry unless such an order lowers it. All this is at 0 K, for perfectly ordered crystals, without zero-point energy, spin–orbit coupling or a Hubbard U."}, "values": {"volume_Å3_per_atom": 13.73, "density_g_per_cm3": 6.33, "formation_energy_eV_per_atom": -1.041, "band_gap_eV": 0.17, "least_direct_gap_eV": 0.29, "magnetic_order": "none"}, "structure": {"cell": {"a": 6.034}, "sites": [["Ag", "6c", 0.25, 0.5, 0], ["P", "2a", 0, 0, 0], ["O", "8e", 0.1497, 0.1497, 0.1497]], "relaxed_in": "PBE+D3", "starting_structure": "a measured one from the Crystallography Open Database", "before_relaxation": {"space_group": "P-43n", "cell": {"a": 6.026}, "sites": [["Ag", "6c", 0.25, 0.5, 0], ["P", "2a", 0, 0, 0], ["O", "8e", 0.1486, 0.1486, 0.1486]]}}, "measured": ["Measured at an unlisted temperature: a = 6.026 Å (Masse et al., Zeitschrift für Kristallographie 144, 76, 1976; COD 1007043). The relaxed volume is 0.4% larger. In the measured cell, the relaxed fractional coordinates put every atom within 0.02 Å of its measured place."], "notes_on_the_results": {"notes": ["Relaxed Ag₃PO₄: space group P-43n, 16 atoms in the primitive cell, 13.73 Å³ per atom, 6.33 g/cm³", "Neighbours: Ag has 4 O at 2.38 Å and 2 Ag at 3.02 Å [AgO₄, with angles of 94 and 150°]. P has 4 O at 1.56 Å. O has 1 P at 1.56 Å and 3 Ag at 2.38 Å.", "Formation energy: −1.041 eV per atom, from fcc Ag (space group Fm-3m), black P (space group Cmce; measured enthalpies usually start from red P or else from white P, which lies higher) and O₂ molecules.", "Magnetism: no moments. No lower state came from starting with parallel or opposed spins.", "Band gap (PBE+D3): 0.17 eV, indirect, from M to Γ. The least direct gap is 0.29 eV, at Γ."]}, "run_times": {"this_calculation": ["PBE+D3 single point, 5 runs (16 atoms): from 6 s (54 k-points, light settings) to 16 s (256 k-points) on 4 vCPUs (Intel Xeon), summing to 58 s.", "PBE+D3 relaxation (16 atoms, 5×5×5 k-mesh, 5 steps): 17 s on 4 vCPUs (Intel Xeon).", "PBE+D3 single point with band energies, 3 runs (16 atoms, 5×5×5 k-mesh): from 10 s (bands at 6 k-points) to 20 s (bands at 36 k-points) on 4 vCPUs (Intel Xeon), summing to 46 s.", "s-dftd3, D3 dispersion energies at several volumes (16 atoms): 1 s on 4 vCPUs (AMD EPYC).", "Together these used 8.1 vCPU-minutes."]}}